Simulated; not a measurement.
{"material": "amorphous SiO₂/largely crystalline HfO₂ with an oxide layer of 75% Y and 25% W", "family": "dipole layers between amorphous silica and largely crystalline hafnia", "design": {"dopant": "Y", "codopant": "W", "share": 25}, "added_cations_1e14_per_cm2": {"W": 1.81, "Y": 5.44}, "method": "Learned potentials made this structure. NEP89 quenched the two films, and PET-MAD relaxed them, and then, with every mass set to 25 u, melted the middle of the stack at 5000 K, held it at 3200 K for 4.5 ps, cooled it to 1400 K in 9 ps and then to 100 K, and relaxed it. r²SCAN at 500 eV (PAW, Γ point, dipole correction) then relaxed it for up to 12 steps, towards 0.12 eV/Å. Atoms tagged 0 stayed where the potentials put them, and those tagged 2 moved as one body. The undoped stacks' and crystalline oxides' values were calculated beforehand in the DFT code, with the same PAW files. A threshold shift is the vacuum step of a blank, which is the same stack with a layer of HfO₂, less this stack's.", "check_against_measurements": "This method missed its check: for six elements, differences between mean shifts were 0.32 V off, where 0.25 was allowed and predicting no change gives 0.44. That supports a large change's direction, and not its size. The other quantities are unchecked. No measured shift was compared for W. Measured with Y alone, in other stacks: −0.14 V for 0.1 nm of its oxide, and −0.22 V for 0.7 nm (Zheng et al., IEEE Transactions on Electron Devices, 2022).", "limits": "There is no silicon channel, gate metal or fixed charge, and the layer was put at the interface by hand. The potentials have no explicit long-range electrostatics. PET-MAD's energies favour large dipoles more than r²SCAN's do, so it probably exaggerates differences between layers. The slab's free faces can set its gap. The melt's height is fixed by an assumed volume for each oxide, which the added thickness mostly repeats.", "note": "This is one small glass. Its step scatters from glass to glass by 0.6 to 1.2 V, depending on the layer, so only the mean of many is a prediction. A state's shares are as the DFT code divides it among the atoms, and another division would give other shares.", "zero_of_the_shifts": "The blank only adds HfO₂ to HfO₂, which should shift nothing, yet its vacuum step lies 0.26 ± 0.05 V from that of the stack with no layer, for an unknown cause. So the zero of these shifts is unsure by about that much, and those from the blank were mostly more negative than the measured ones.", "threshold_shift_of_all_cells_V": {"mean": -0.401, "standard_error": 0.072, "cells": 128, "mean_from_the_stack_with_no_layer": -0.137}, "r2SCAN": {"vacuum_step_hafnia_less_silica_eV": -0.769, "slab_gap_eV": 3.044, "highest_filled_state_shares": {"Si": 0.0, "O": 0.94, "Hf": 0.05, "Y": 0.01, "W": 0.0}, "lowest_empty_state_shares": {"Si": 0.01, "O": 0.39, "Hf": 0.03, "Y": 0.02, "W": 0.56}, "threshold_shift_V": -1.148, "largest_force_left_eV_per_angstrom": 0.696, "dopants": {"W": {"effective_coordination_number": 4.79, "oxygen_bond_angstrom": 1.846, "share_of_its_oxygens_on_Si": 0.2, "share_of_its_oxygens_on_Hf": 0.3}, "Y": {"effective_coordination_number": 5.22, "oxygen_bond_angstrom": 2.265, "share_of_its_oxygens_on_Si": 0.21, "share_of_its_oxygens_on_Hf": 0.54}}, "Si_O_Si_bridges": 45, "oxygens_on_one_Si": 6, "O_O_bonds": 0}, "structure_from_the_learned_potentials": {"cell_angstrom": [10.5, 10.5, 29.0], "elements": "Si Si O O Si O Si O O O O O Si O O O Si O O O O Si O O Si O O O O O Si O O O O O O Si O O Si O O O Si O O O O O O Si O Si O O O Si O Si Si O Si Si Si Si Si O Si O Si O O O O Hf O Hf O O Hf O O Hf Hf Hf O Hf Hf O Hf O O O O O O O O Hf Hf O O O Hf Hf O Hf O O O O O Hf O O Hf Hf O O O Hf O O O O O Hf O O O Hf Hf O O O O Hf Hf Hf O O O O Y O O O O O O Y O O O W O O Y O W Y Y Y O O O", "tags": "11101100101010010100111100111001100011101110011100100000011110100000011022212222111112112111122221212221221222112112221111211121112221221121212111111111111111111111111", "positions_angstrom": [[8.939, 8.192, 10.839], [10.082, 4.522, 11.167], [9.771, 7.412, 9.698], [8.092, 8.083, 7.484], [0.176, 2.78, 8.789], [6.737, 8.467, 13.97], [3.524, 4.917, 7.509], [3.116, 3.634, 6.565], [1.345, 10.051, 9.677], [4.098, 6.416, 5.017], [4.02, 3.48, 11.098], [0.769, 2.7, 5.588], [0.028, 0.163, 10.38], [2.774, 8.664, 5.987], [2.64, 6.227, 7.15], [7.381, 1.243, 9.631], [5.498, 5.743, 5.649], [10.168, 3.167, 12.018], [1.29, 6.825, 5.061], [4.812, 10.078, 5.581], [3.461, 8.647, 10.206], [4.284, 4.92, 10.389], [0.315, 5.641, 11.979], [3.522, 0.835, 10.411], [6.309, 0.128, 5.775], [5.06, 5.32, 7.156], [2.281, 7.949, 12.541], [3.59, 6.122, 11.15], [3.437, 4.657, 9.052], [6.863, 2.955, 7.219], [2.055, 2.389, 6.544], [5.168, 2.213, 8.956], [9.332, 8.029, 12.362], [10.346, 6.828, 7.402], [1.585, 2.335, 8.102], [8.13, 5.674, 8.496], [0.232, 0.568, 11.955], [7.058, 0.928, 11.226], [5.765, 1.863, 11.555], [6.619, 6.899, 5.593], [9.79, 1.738, 12.577], [10.131, 1.526, 9.627], [7.497, 7.279, 10.67], [3.594, 10.123, 8.016], [2.75, 7.057, 5.756], [8.422, 4.884, 11.038], [5.908, 5.19, 10.141], [6.541, 9.967, 11.744], [6.418, 1.572, 5.016], [9.166, 7.465, 5.161], [8.231, 1.46, 12.209], [3.431, 10.082, 6.41], [10.021, 4.987, 5.651], [7.791, 7.989, 5.876], [2.642, 0.963, 6.046], [6.151, 4.342, 5.042], [6.517, 0.387, 7.36], [3.49, 7.701, 11.554], [9.169, 9.736, 10.361], [2.985, 10.037, 9.549], [4.56, 2.08, 10.466], [9.66, 3.036, 7.571], [7.437, 5.707, 10.014], [9.029, 7.041, 8.323], [10.364, 6.546, 5.791], [6.956, 3.012, 5.585], [6.589, 1.735, 8.246], [8.534, 3.008, 5.189], [9.867, 3.431, 5.996], [0.193, 4.119, 9.701], [5.726, 9.143, 12.944], [7.341, 9.453, 5.323], [6.147, 7.356, 23.978], [8.539, 9.105, 21.971], [3.339, 0.355, 23.925], [5.528, 3.91, 18.579], [5.818, 2.106, 22.167], [9.956, 0.352, 22.456], [6.146, 0.356, 23.978], [3.29, 9.107, 21.968], [2.495, 6.845, 16.792], [5.482, 3.941, 16.476], [9.831, 0.417, 20.305], [2.914, 2.057, 19.83], [0.422, 3.924, 18.552], [7.291, 9.105, 23.555], [1.826, 5.317, 18.009], [8.57, 1.913, 19.781], [4.705, 7.356, 22.451], [1.768, 3.859, 20.121], [3.182, 8.885, 19.808], [2.848, 0.623, 15.949], [2.437, 8.586, 17.899], [5.818, 5.605, 22.166], [3.289, 2.107, 21.969], [0.897, 0.352, 23.981], [3.289, 5.609, 21.969], [4.224, 2.222, 18.214], [8.587, 3.856, 23.93], [8.549, 5.825, 19.841], [2.042, 5.603, 23.556], [6.146, 3.857, 23.98], [0.567, 9.104, 22.168], [4.585, 7.202, 20.295], [7.292, 5.605, 23.556], [2.042, 2.103, 23.556], [1.649, 2.278, 18.125], [7.291, 2.104, 23.556], [0.897, 3.854, 23.984], [3.338, 3.855, 23.924], [7.605, 7.674, 19.124], [6.852, 6.59, 16.781], [8.539, 2.107, 21.972], [5.724, 7.244, 18.43], [4.418, 9.826, 13.756], [3.339, 7.356, 23.927], [9.955, 7.353, 22.456], [4.706, 3.856, 22.452], [4.525, 0.586, 20.333], [4.165, 2.37, 14.732], [9.504, 3.852, 20.218], [2.976, 5.604, 19.904], [0.567, 5.603, 22.169], [4.322, 5.639, 18.245], [6.737, 2.406, 19.118], [9.757, 7.343, 20.407], [0.566, 2.104, 22.171], [5.663, 0.541, 18.692], [4.375, 3.835, 20.28], [2.123, 0.159, 19.598], [0.899, 7.353, 23.981], [2.043, 9.102, 23.555], [9.955, 3.853, 22.457], [5.021, 9.118, 18.73], [8.588, 7.356, 23.931], [8.588, 0.354, 23.929], [6.708, 5.316, 19.326], [8.978, 9.096, 19.671], [4.706, 0.357, 22.453], [5.266, 5.838, 15.717], [5.817, 9.106, 22.165], [7.543, 0.072, 19.246], [8.539, 5.608, 21.971], [3.255, 5.29, 15.589], [6.267, 3.086, 14.41], [9.116, 6.49, 14.631], [4.986, 7.925, 12.176], [6.206, 0.979, 14.385], [4.432, 7.505, 16.494], [9.417, 2.492, 18.009], [2.035, 7.291, 20.119], [0.546, 7.105, 13.501], [9.561, 5.503, 18.131], [9.921, 8.928, 17.97], [0.524, 3.509, 16.191], [4.554, 0.563, 15.132], [6.114, 5.27, 13.996], [10.004, 0.591, 16.349], [9.185, 7.116, 16.672], [9.981, 1.889, 14.167], [9.682, 2.289, 15.987], [1.243, 10.356, 17.57], [7.62, 6.711, 13.209], [2.933, 3.195, 16.405], [8.044, 2.921, 15.7], [0.929, 7.351, 15.745], [5.419, 0.241, 16.681]]}, "structure_after_r2SCAN": {"cell_angstrom": [10.5, 10.5, 29.0], "elements": "Si Si O O Si O Si O O O O O Si O O O Si O O O O Si O O Si O O O O O Si O O O O O O Si O O Si O O O Si O O O O O O Si O Si O O O Si O Si Si O Si Si Si Si Si O Si O Si O O O O Hf O Hf O O Hf O O Hf Hf Hf O Hf Hf O Hf O O O O O O O O Hf Hf O O O Hf Hf O Hf O O O O O Hf O O Hf Hf O O O Hf O O O O O Hf O O O Hf Hf O O O O Hf Hf Hf O O O O Y O O O O O O Y O O O W O O Y O W Y Y Y O O O", "tags": "11101100101010010100111100111001100011101110011100100000011110100000011022212222111112112111122221212221221222112112221111211121112221221121212111111111111111111111111", "positions_angstrom": [[9.009, 8.213, 10.868], [10.111, 4.458, 11.154], [9.793, 7.449, 9.672], [8.092, 8.083, 7.484], [0.19, 2.797, 8.784], [6.893, 7.881, 13.608], [3.524, 4.917, 7.509], [3.116, 3.634, 6.565], [1.309, 10.035, 9.606], [4.098, 6.416, 5.017], [4.104, 3.352, 11.079], [0.769, 2.7, 5.588], [0.033, 0.165, 10.348], [2.774, 8.664, 5.987], [2.64, 6.227, 7.15], [7.444, 1.254, 9.583], [5.498, 5.743, 5.649], [10.342, 3.124, 12.015], [1.29, 6.825, 5.061], [4.812, 10.078, 5.581], [3.332, 8.481, 9.996], [4.338, 4.806, 10.386], [0.061, 5.662, 12.084], [3.487, 0.714, 10.404], [6.309, 0.128, 5.775], [5.06, 5.32, 7.156], [2.518, 7.961, 12.471], [3.648, 6.01, 11.169], [3.466, 4.613, 9.049], [6.863, 2.955, 7.219], [2.055, 2.389, 6.544], [5.16, 2.132, 8.956], [9.563, 8.107, 12.341], [10.346, 6.828, 7.402], [1.585, 2.335, 8.102], [8.13, 5.674, 8.496], [0.252, 0.52, 11.937], [7.164, 0.812, 11.156], [5.75, 1.518, 11.507], [6.619, 6.899, 5.593], [9.835, 1.71, 12.543], [10.154, 1.565, 9.654], [7.642, 7.146, 10.77], [3.594, 10.123, 8.016], [2.75, 7.057, 5.756], [8.443, 4.688, 10.964], [5.948, 5.12, 10.128], [6.924, 9.78, 11.681], [6.418, 1.572, 5.016], [9.166, 7.465, 5.161], [8.267, 1.55, 12.113], [3.431, 10.082, 6.41], [10.021, 4.987, 5.651], [7.791, 7.989, 5.876], [2.642, 0.963, 6.046], [6.151, 4.342, 5.042], [6.517, 0.387, 7.36], [3.597, 7.639, 11.374], [9.177, 9.754, 10.302], [2.94, 9.956, 9.503], [4.575, 1.919, 10.467], [9.66, 3.036, 7.571], [7.475, 5.636, 10.025], [9.029, 7.041, 8.323], [10.364, 6.546, 5.791], [6.956, 3.012, 5.585], [6.589, 1.735, 8.246], [8.534, 3.008, 5.189], [9.867, 3.431, 5.996], [0.268, 4.144, 9.693], [6.014, 8.817, 12.7], [7.341, 9.453, 5.323], [6.863, 6.988, 23.91], [9.256, 8.737, 21.903], [4.056, -0.013, 23.858], [6.249, 3.559, 18.511], [6.534, 1.738, 22.099], [10.673, -0.016, 22.388], [6.863, -0.012, 23.911], [4.006, 8.738, 21.901], [3.135, 6.525, 16.706], [6.08, 3.63, 16.428], [10.54, 0.034, 20.266], [3.657, 1.726, 19.757], [1.15, 3.579, 18.512], [8.007, 8.737, 23.488], [2.482, 5.017, 17.95], [9.27, 1.529, 19.764], [5.421, 6.988, 22.384], [2.476, 3.517, 20.071], [3.894, 8.555, 19.72], [3.518, 0.398, 15.898], [3.12, 8.281, 17.817], [6.534, 5.237, 22.098], [4.005, 1.739, 21.901], [1.614, -0.016, 23.914], [4.005, 5.241, 21.902], [4.975, 1.862, 18.151], [9.304, 3.488, 23.862], [9.246, 5.44, 19.774], [2.759, 5.235, 23.489], [6.863, 3.489, 23.912], [1.284, 8.736, 22.101], [5.286, 6.844, 20.226], [8.008, 5.237, 23.489], [2.759, 1.735, 23.488], [2.425, 1.999, 18.03], [8.008, 1.736, 23.489], [1.613, 3.486, 23.916], [4.054, 3.487, 23.857], [8.379, 7.305, 18.884], [7.479, 6.167, 16.698], [9.255, 1.738, 21.904], [6.402, 6.871, 18.339], [4.879, 9.554, 13.678], [4.055, 6.988, 23.86], [10.671, 6.985, 22.389], [5.422, 3.488, 22.384], [5.246, 0.23, 20.261], [4.96, 2.044, 14.686], [10.209, 3.489, 20.154], [3.684, 5.27, 19.843], [1.283, 5.235, 22.102], [4.999, 5.26, 18.207], [7.477, 2.062, 19.051], [10.433, 6.974, 20.331], [1.283, 1.736, 22.104], [6.374, 0.193, 18.614], [5.096, 3.463, 20.214], [2.846, -0.158, 19.516], [1.615, 6.985, 23.913], [2.76, 8.734, 23.488], [10.671, 3.485, 22.39], [5.755, 8.759, 18.691], [9.304, 6.988, 23.863], [9.305, -0.014, 23.861], [7.39, 4.998, 19.283], [9.676, 8.744, 19.615], [5.423, -0.011, 22.386], [5.909, 5.491, 15.591], [6.534, 8.738, 22.098], [8.245, -0.287, 19.214], [9.255, 5.239, 21.904], [3.896, 4.975, 15.504], [7.153, 2.653, 14.55], [9.578, 6.541, 14.682], [5.128, 7.969, 11.707], [6.887, 0.538, 14.351], [5.099, 7.143, 16.466], [10.28, 1.949, 18.042], [2.75, 6.959, 20.041], [0.852, 7.172, 13.51], [10.229, 5.097, 18.062], [10.633, 8.678, 17.913], [1.08, 3.154, 16.096], [5.221, 0.227, 15.071], [6.906, 4.781, 13.975], [10.806, 0.274, 16.042], [9.775, 6.847, 16.751], [9.829, 1.871, 14.146], [10.238, 1.944, 16.05], [1.95, 10.074, 17.487], [8.237, 6.33, 13.118], [3.685, 2.863, 16.319], [8.515, 2.463, 16.255], [1.566, 7.052, 15.659], [6.059, -0.165, 16.63]]}, "run_times": ["melt and quench of 2 cells with the learned potential PET-MAD, 64 runs (167 atoms): 2,083 to 6,681 s each on 4 vCPUs (AMD EPYC, Intel Xeon).", "r²SCAN relaxation, 128 runs (167 atoms): 107 to 625 s each on 16 vCPUs (AMD EPYC, Intel Xeon).", "HSE06 single point, 4 runs (167 atoms): 434 to 575 s each on 16 vCPUs (AMD EPYC)."]}